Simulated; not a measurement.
{"material": "amorphous SiO₂/largely crystalline HfO₂ with an oxide layer of 50% Pa and 50% Ta, at 3.6×10¹⁴ cations/cm²", "family": "thinner and thicker dipole layers between amorphous silica and largely crystalline hafnia", "design": {"dopant": "Ta", "codopant": "Pa", "share": 50, "cations": 4}, "added_cations_1e14_per_cm2": {"Pa": 1.81, "Ta": 1.81}, "method": "Learned potentials made this structure. NEP89 quenched the two films, and PET-MAD relaxed them, and then, with every mass set to 25 u, melted the middle of the stack at 5000 K, held it at 3200 K for 4.5 ps, cooled it to 1400 K in 9 ps and then to 100 K, and relaxed it. r²SCAN at 500 eV (PAW, Γ point, dipole correction) then relaxed it for up to 12 steps, towards 0.12 eV/Å. Atoms tagged 0 stayed where the potentials put them, and those tagged 2 moved as one body. The undoped stacks' and crystalline oxides' values were calculated beforehand in the DFT code, with the same PAW files. A threshold shift is the vacuum step of a blank, which is the same stack with a layer of HfO₂, less this stack's. The blank's layer has as many cations as this one. What HSE06 adds to the blank is taken from a blank with eight. No cell was tested for whether bonds still join the silica to the hafnia.", "check_against_measurements": "At this dose the method failed its check. With La, Al and Y, mean shifts from the blank were 0.165 V off, where predicting no shift gives 0.166, though the three came out in the measured order. From the stack with no layer, which wasn't the check's zero, they were 0.05 V off. The measured values were interpolated or scaled from other doses, and the other elements and quantities are unchecked at this one. No measured shift was compared for Pa. Measured with Ta alone, in other stacks: about +0.1 V from a cap of unknown dose (Sato et al., VLSI Symposium 2008).", "limits": "There is no silicon channel, gate metal or fixed charge, and the layer was put at the interface by hand. The potentials have no explicit long-range electrostatics. PET-MAD's energies favour large dipoles more than r²SCAN's do, so it probably exaggerates differences between layers. The slab's free faces can set its gap. The melt's height is fixed by an assumed volume for each oxide, which the added thickness mostly repeats.", "note": "This is one small glass. Its step scatters from glass to glass by 0.6 to 1.2 V, depending on the layer, so only the mean of many is a prediction. A state's shares are as the DFT code divides it among the atoms, and another division would give other shares.", "zero_of_the_shifts": "The blank only adds HfO₂ to HfO₂, which should shift nothing, yet its vacuum step lies 0.21 ± 0.05 V from that of the stack with no layer, for an unknown cause. So the zero of these shifts is unsure by about that much, and those from the blank were mostly more negative than the measured ones.", "threshold_shift_of_all_cells_V": {"mean": -0.216, "standard_error": 0.064, "cells": 125, "mean_from_the_stack_with_no_layer": -0.003}, "r2SCAN": {"vacuum_step_hafnia_less_silica_eV": -1.065, "slab_gap_eV": 3.161, "highest_filled_state_shares": {"Si": 0.0, "O": 0.96, "Hf": 0.04, "Pa": 0.0, "Ta": 0.0}, "lowest_empty_state_shares": {"Si": 0.0, "O": 0.14, "Hf": 0.02, "Pa": 0.84, "Ta": 0.01}, "threshold_shift_V": -0.87, "largest_force_left_eV_per_angstrom": 0.103, "dopants": {"Pa": {"effective_coordination_number": 5.51, "oxygen_bond_angstrom": 2.168, "share_of_its_oxygens_on_Si": 0.17, "share_of_its_oxygens_on_Hf": 0.75}, "Ta": {"effective_coordination_number": 5.78, "oxygen_bond_angstrom": 1.978, "share_of_its_oxygens_on_Si": 0.5, "share_of_its_oxygens_on_Hf": 0.5}}, "Si_O_Si_bridges": 42, "oxygens_on_one_Si": 12, "O_O_bonds": 0}, "structure_from_the_learned_potentials": {"cell_angstrom": [10.5, 10.5, 28.0], "elements": "Si O O O O Si Si O O O Si O Si O O Si Si O Si Si O O O O O O O Si O O Si O O O O O O O Si O Si Si O O Si O Si O O O O Si O O O O Si O O O Si O O Si O O Si O O Si Si Si O Hf Hf O O O O O O O O Hf O Hf O O O O O Hf O Hf O Hf O O O O O Hf Hf O O Hf Hf O O O O O Hf Hf O O O O Hf Hf O O O O Hf Hf O O O O Hf Hf O O Hf Hf O Hf Hf O O O Hf O O O O O Pa O O O O O Pa Ta O Ta", "tags": "00000101101101110010101010110010110000110110010101101101111000011010010022122212111111222121212112212111221211122211112212211211122222211221221111111111111111", "positions_angstrom": [[2.89, 8.423, 5.751], [7.888, 6.806, 6.099], [8.286, 2.009, 7.077], [9.665, 8.575, 5.603], [4.387, 8.602, 5.176], [8.87, 1.923, 13.423], [6.776, 9.222, 8.632], [4.216, 3.347, 9.794], [8.561, 3.563, 13.597], [8.072, 8.752, 7.769], [0.375, 8.656, 10.607], [10.033, 5.116, 10.625], [1.938, 3.24, 6.818], [7.209, 10.388, 9.738], [6.679, 5.381, 14.434], [9.079, 6.139, 9.832], [1.843, 8.073, 8.292], [3.144, 2.26, 6.338], [4.164, 6.29, 12.838], [1.388, 6.0, 6.293], [6.388, 2.19, 10.447], [4.971, 0.527, 5.586], [0.636, 8.33, 12.17], [1.742, 9.541, 5.394], [7.041, 7.741, 12.361], [8.966, 5.626, 8.287], [4.998, 6.428, 11.437], [8.211, 4.78, 14.645], [0.643, 9.047, 7.751], [0.4, 2.81, 6.514], [0.476, 1.275, 10.066], [2.182, 4.626, 6.055], [7.589, 6.069, 10.476], [8.263, 1.274, 12.003], [7.006, 9.18, 5.341], [5.868, 2.868, 6.03], [1.496, 6.551, 7.824], [10.315, 5.756, 5.995], [2.007, 8.457, 13.065], [6.2, 8.076, 9.679], [8.16, 8.385, 6.174], [6.97, 0.841, 11.093], [9.709, 7.664, 10.037], [10.125, 0.452, 6.123], [8.85, 5.644, 6.664], [2.101, 1.55, 10.036], [0.329, 9.528, 6.213], [1.809, 8.274, 9.878], [4.987, 1.571, 8.089], [10.435, 2.54, 10.977], [0.652, 4.521, 12.917], [9.874, 1.693, 7.095], [0.133, 10.264, 10.566], [5.797, 0.312, 12.072], [2.157, 7.042, 5.316], [3.271, 9.354, 12.735], [6.437, 7.11, 10.97], [2.016, 4.104, 10.87], [4.984, 7.05, 13.992], [5.635, 9.435, 7.506], [4.702, 1.822, 6.497], [6.578, 3.609, 8.392], [3.113, 8.473, 7.368], [0.475, 4.049, 11.371], [10.453, 1.618, 13.671], [1.97, 3.516, 8.403], [2.638, 3.088, 9.795], [10.328, 1.296, 8.58], [8.047, 4.34, 6.2], [5.541, 2.662, 9.19], [7.188, 3.207, 6.922], [5.518, 9.542, 5.892], [3.5, 1.898, 20.997], [10.499, 0.427, 22.39], [10.117, 7.876, 15.019], [6.995, 1.897, 21.001], [5.244, 4.384, 22.767], [5.25, 6.826, 22.817], [1.243, 0.303, 18.661], [5.251, 9.634, 22.763], [5.92, 3.643, 16.296], [3.098, 6.101, 15.579], [7.152, 1.616, 17.18], [0.04, 1.959, 18.597], [3.819, 6.336, 17.977], [7.425, 3.75, 17.787], [10.496, 4.425, 20.81], [10.494, 7.148, 21.004], [0.005, 9.676, 20.805], [5.981, 9.275, 14.448], [1.752, 9.631, 22.761], [4.632, 0.036, 13.605], [3.497, 4.426, 20.811], [2.035, 7.182, 17.036], [10.497, 1.9, 21.003], [6.994, 0.72, 18.962], [0.772, 6.26, 15.254], [3.498, 7.146, 21.007], [8.745, 4.385, 22.765], [8.802, 3.006, 19.093], [7.002, 7.144, 20.998], [7.074, 10.498, 15.737], [4.796, 2.057, 17.142], [1.729, 8.362, 19.104], [1.752, 1.573, 22.813], [3.5, 0.427, 22.388], [2.774, 4.738, 18.801], [8.744, 6.829, 22.824], [5.84, 2.78, 18.942], [8.719, 8.1, 19.17], [9.121, 0.407, 18.866], [3.504, 9.671, 20.806], [6.998, 5.678, 22.394], [8.746, 3.015, 21.292], [1.658, 3.051, 19.193], [7.141, 9.609, 17.6], [6.638, 5.593, 18.087], [5.288, 0.959, 15.408], [6.996, 0.429, 22.392], [8.747, 8.264, 21.289], [1.881, 3.514, 15.225], [1.745, 4.381, 22.765], [8.752, 9.638, 22.757], [3.145, 8.853, 16.932], [6.867, 7.695, 18.333], [1.747, 8.262, 21.289], [6.443, 7.352, 16.268], [8.334, 8.806, 14.959], [2.967, 1.129, 16.921], [5.245, 1.578, 22.82], [5.247, 3.017, 21.292], [5.25, 8.263, 21.29], [1.741, 6.823, 22.819], [6.998, 9.674, 20.809], [10.493, 5.677, 22.395], [3.159, 9.985, 18.484], [4.968, 0.462, 18.527], [1.748, 3.015, 21.29], [3.495, 5.676, 22.397], [1.28, 5.732, 18.143], [8.746, 1.577, 22.819], [6.999, 4.422, 20.81], [10.364, 9.244, 18.724], [8.512, 4.373, 16.176], [5.286, 8.295, 19.212], [2.592, 6.907, 12.936], [0.031, 1.857, 16.641], [3.002, 1.242, 13.937], [1.473, 1.342, 15.233], [8.795, 6.363, 14.317], [3.701, 3.8, 17.358], [0.103, 8.317, 16.884], [8.1, 1.149, 14.592], [1.282, 8.913, 14.462], [5.04, 5.564, 16.349], [6.914, 7.477, 14.276], [3.681, 4.809, 13.335], [1.935, 5.028, 14.251]]}, "structure_after_r2SCAN": {"cell_angstrom": [10.5, 10.5, 28.0], "elements": "Si O O O O Si Si O O O Si O Si O O Si Si O Si Si O O O O O O O Si O O Si O O O O O O O Si O Si Si O O Si O Si O O O O Si O O O O Si O O O Si O O Si O O Si O O Si Si Si O Hf Hf O O O O O O O O Hf O Hf O O O O O Hf O Hf O Hf O O O O O Hf Hf O O Hf Hf O O O O O Hf Hf O O O O Hf Hf O O O O Hf Hf O O O O Hf Hf O O Hf Hf O Hf Hf O O O Hf O O O O O Pa O O O O O Pa Ta O Ta", "tags": "00000101101101110010101010110010110000110110010101101101111000011010010022122212111111222121212112212111221211122211112212211211122222211221221111111111111111", "positions_angstrom": [[2.89, 8.423, 5.751], [7.888, 6.806, 6.099], [8.286, 2.009, 7.077], [9.665, 8.575, 5.603], [4.387, 8.602, 5.176], [8.914, 1.517, 13.356], [6.776, 9.222, 8.632], [4.196, 3.33, 9.804], [8.59, 3.121, 13.604], [8.072, 8.752, 7.769], [0.337, 8.575, 10.596], [9.955, 5.07, 10.62], [1.938, 3.24, 6.818], [7.226, 10.411, 9.642], [6.663, 4.855, 14.38], [9.021, 6.099, 9.822], [1.843, 8.073, 8.292], [3.144, 2.26, 6.338], [4.104, 5.94, 12.671], [1.388, 6.0, 6.293], [6.338, 2.134, 10.475], [4.971, 0.527, 5.586], [0.616, 8.127, 12.131], [1.742, 9.541, 5.394], [7.011, 7.393, 12.33], [8.966, 5.626, 8.287], [4.91, 6.269, 11.278], [8.206, 4.306, 14.648], [0.643, 9.047, 7.751], [0.4, 2.81, 6.514], [0.466, 1.203, 10.058], [2.182, 4.626, 6.055], [7.495, 5.944, 10.336], [8.279, 1.054, 11.901], [7.006, 9.18, 5.341], [5.868, 2.868, 6.03], [1.496, 6.551, 7.824], [10.315, 5.756, 5.995], [2.026, 8.136, 12.986], [6.21, 8.081, 9.705], [8.16, 8.385, 6.174], [6.952, 0.751, 11.031], [9.629, 7.626, 10.044], [10.125, 0.452, 6.123], [8.85, 5.644, 6.664], [2.087, 1.516, 10.036], [0.329, 9.528, 6.213], [1.779, 8.223, 9.877], [4.987, 1.571, 8.089], [10.363, 2.454, 10.928], [0.491, 4.298, 12.873], [9.874, 1.693, 7.095], [0.141, 10.187, 10.564], [5.825, 0.08, 11.968], [2.157, 7.042, 5.316], [3.328, 8.954, 12.6], [6.368, 6.968, 10.887], [1.924, 4.068, 10.832], [4.974, 6.517, 13.89], [5.635, 9.435, 7.506], [4.702, 1.822, 6.497], [6.578, 3.609, 8.392], [3.113, 8.473, 7.368], [0.376, 3.958, 11.307], [10.495, 1.168, 13.51], [1.97, 3.516, 8.403], [2.615, 3.059, 9.793], [10.328, 1.296, 8.58], [8.047, 4.34, 6.2], [5.536, 2.657, 9.201], [7.188, 3.207, 6.922], [5.518, 9.542, 5.892], [3.485, 1.1, 20.792], [10.485, -0.371, 22.185], [10.144, 7.427, 14.823], [6.981, 1.099, 20.797], [5.23, 3.587, 22.562], [5.236, 6.028, 22.613], [1.242, -0.425, 18.467], [5.237, 8.836, 22.558], [5.941, 3.04, 16.23], [3.114, 5.456, 15.441], [7.145, 1.003, 17.077], [0.03, 1.227, 18.417], [3.776, 5.617, 17.841], [7.372, 3.142, 17.75], [10.482, 3.627, 20.605], [10.479, 6.351, 20.8], [-0.01, 8.878, 20.601], [5.96, 8.774, 14.354], [1.738, 8.833, 22.556], [4.7, -0.378, 13.477], [3.482, 3.628, 20.607], [1.986, 6.501, 16.916], [10.483, 1.102, 20.799], [6.99, 0.017, 18.795], [0.822, 5.847, 15.085], [3.483, 6.348, 20.802], [8.731, 3.587, 22.561], [8.774, 2.242, 18.924], [6.987, 6.346, 20.794], [7.126, 9.968, 15.595], [4.774, 1.41, 17.006], [1.711, 7.599, 18.892], [1.737, 0.775, 22.609], [3.486, -0.371, 22.184], [2.744, 3.997, 18.6], [8.729, 6.031, 22.62], [5.746, 2.129, 18.819], [8.721, 7.36, 18.968], [9.116, -0.321, 18.674], [3.489, 8.873, 20.602], [6.983, 4.881, 22.189], [8.731, 2.217, 21.087], [1.661, 2.289, 18.989], [7.125, 8.966, 17.426], [6.523, 4.974, 17.956], [5.35, 0.467, 15.26], [6.982, -0.369, 22.188], [8.733, 7.467, 21.085], [1.83, 2.992, 14.959], [1.731, 3.583, 22.561], [8.737, 8.84, 22.553], [3.166, 8.132, 16.764], [6.851, 7.054, 18.167], [1.732, 7.464, 21.085], [6.377, 6.761, 16.152], [8.329, 8.296, 14.871], [2.974, 0.442, 16.727], [5.231, 0.78, 22.615], [5.232, 2.219, 21.087], [5.236, 7.465, 21.086], [1.727, 6.026, 22.615], [6.984, 8.877, 20.604], [10.478, 4.879, 22.19], [3.176, 9.26, 18.303], [4.957, -0.213, 18.353], [1.734, 2.217, 21.085], [3.48, 4.879, 22.192], [1.241, 4.958, 17.921], [8.731, 0.78, 22.614], [6.984, 3.624, 20.606], [10.345, 8.539, 18.547], [8.486, 3.883, 16.178], [5.239, 7.602, 19.013], [2.548, 6.573, 12.856], [0.051, 1.205, 16.459], [3.072, 0.797, 13.821], [1.506, 0.799, 15.056], [8.766, 5.882, 14.292], [3.652, 3.136, 17.098], [0.086, 7.716, 16.697], [8.158, 0.633, 14.46], [1.322, 8.603, 14.394], [5.031, 4.925, 16.222], [6.884, 6.964, 14.21], [3.617, 4.417, 13.03], [1.953, 4.561, 14.081]]}, "run_times": ["melt and quench of 2 cells with the learned potential PET-MAD, 64 runs (158 atoms): 1,996 to 6,061 s each on 4 vCPUs (AMD EPYC, Intel Xeon).", "r²SCAN relaxation, 128 runs (158 atoms): 222 to 3,724 s each on 16 vCPUs (AMD EPYC, Intel Xeon).", "HSE06 single point, 4 runs (158 atoms): 370 to 707 s each on 16 vCPUs (AMD EPYC, Intel Xeon)."]}